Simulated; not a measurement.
{"formula": "Ta2NbMo", "space_group": "Fm-3m", "property": "relaxed structure and formation energy", "method": {"name": "r²SCAN", "program": "dft", "known_error": "On alloys and other crystals with few anions or none in our tests, it missed measured formation enthalpies by 0.05 eV per atom and volumes by 1.5% on average. Its competing phases and elements may have used any of our builds. Put on one zero, their energies agreed within 0.13 meV per atom in nine of ten, but about one magnetic run in fifty ended in another state."}, "notes": ["A learned potential took the relaxation's first steps, and DFT finished it. No distortion of lower symmetry was looked for, except any that an order of spins or orbitals brings, so the crystal may be unstable against one.", "The values with spin–orbit coupling rest on a further run, with no atom moved. All the others leave it out.", "The hull is built from a list of measured and predicted phases of these elements, in the same method. Most of those were relaxed by a learned potential and then loosely by DFT, which in a few left the potential's cell as it was.", "In our tests the cohesive energies of 22 transition metals missed by 0.4 eV per atom on average, and a compound carries its elements' errors in proportion.", "The states at the Fermi level are averaged over about 0.1 eV.", "The formation energy is relative to bcc Ta, bcc Nb and bcc Mo."], "structure": {"cell": {"a": 6.514}, "sites": [["Ta", "8c", 0.25, 0.25, 0.25], ["Nb", "4a", 0, 0, 0], ["Mo", "4b", 0.5, 0.5, 0.5]], "relaxed_in": "r²SCAN", "before_relaxation": {"source": "a calculated one from the Alexandria database", "space_group": "Fm-3m", "cell": {"a": 6.542}, "sites": [["Ta", "8c", 0.25, 0.25, 0.25], ["Nb", "4a", 0, 0, 0], ["Mo", "4b", 0.5, 0.5, 0.5]]}}, "values": {"formation_energy_eV_per_atom": -0.079, "energy_above_hull_meV_per_atom": 39, "cohesive_energy_eV_per_atom": 7.07, "band_gap_eV": 0.0, "states_at_fermi_level_per_eV_per_atom": 1.06, "unenhanced_sommerfeld_coefficient_mJ_per_K2_per_mol_of_atoms": 2.49, "density_g_per_cm3": 13.24, "volume_Å3_per_atom": 17.27, "magnetic_order": "none", "formation_energy_with_spin_orbit_eV_per_atom": -0.083, "band_gap_with_spin_orbit_eV": 0.0, "states_at_fermi_level_with_spin_orbit_per_eV_per_atom": 1.08, "dimensions_of_bonding": 3, "is_polar": false, "nearest_neighbours_Å": {"Ta–Mo": 2.82, "Ta–Nb": 2.82}, "neighbours": {"Ta": "4 Mo at 2.82 Å, 4 Nb at 2.82 Å and 6 Ta at 3.26 Å", "Nb": "8 Ta at 2.82 Å and 6 Mo at 3.26 Å", "Mo": "8 Ta at 2.82 Å and 6 Nb at 3.26 Å"}, "lowest_mixture_of_other_formulas": [{"formula": "Ta2Mo", "space_group": "I4/mmm", "share_of_atoms": 0.75, "formation_energy_eV_per_atom": -0.158, "structure_is_from": "Alexandria"}, {"formula": "Nb", "share_of_atoms": 0.25}], "energy_above_that_mixture_meV_per_atom": 39}, "notes_on_the_results": {"notes": ["Another structure of this formula, one from Alexandria in space group P4/mmm, lies 14 meV per atom below the crystal. That structure has a formation energy of −0.094 eV per atom and 17.4 Å³ per atom, and is listed with 4 atoms in its primitive cell. On its own mesh of k-points, that structure's gap is zero in r²SCAN.", "No lower state came from starting with parallel or opposed spins."]}, "run_times": {"relaxation_and_ground_state": ["The learned potential PET-MAD, first guess at the structure, which DFT may not use (4 atoms): 8 s on 4 vCPUs (Intel Xeon).", "r²SCAN single point, 12 runs: from 4 s (4 atoms, 5×5×5 k-mesh, spin-polarised) to 16 s (8 atoms, 256 k-points, spin-polarised, light settings) on 4 vCPUs (Intel Xeon), summing to 98 s.", "r²SCAN relaxation, 2 runs (4 atoms): 6 s (8×8×8 k-mesh, 5 steps) and 17 s (15×15×15 k-mesh, 4 steps) on 4 vCPUs (Intel Xeon).", "r²SCAN single point with band energies (4 atoms, 9×9×9 k-mesh, bands at 108 k-points): 8 s on 4 vCPUs (Intel Xeon).", "r²SCAN single point with density of states (4 atoms, 2,000 k-points): 11 s on 4 vCPUs (Intel Xeon).", "r²SCAN+SOC single point with density of states (4 atoms, 2,000 k-points): 10 s on 16 vCPUs (Intel Xeon).", "Together these used 13 vCPU-minutes."]}}